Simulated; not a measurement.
{"formula": "CaLaAlO4", "space_group": "I4mm", "property": "Raman spectrum", "method": {"name": "harmonic modes at Γ, from force constants, Born charges and Raman tensors by perturbation theory in r²SCAN, with Placzek's formula for a powder's areas at 532 nm and 300 K, off resonance", "program": "The DFT code, with our own scripts for the modes, their symmetries and their areas", "known_error": "In our tests on 40 insulators, half of 110 measured Raman lines were met within 1.4%, and nine in ten within 7%; the line of largest area was the one that is measured strongest in 8 of 10 crystals (whose spectra we took from memory), and no efficiency was set against a measured one."}, "notes": ["Strongest means of largest area. Widths aren't calculated, and a narrow line may stand taller.", "Only a few kinds of bond are examined in naming a mode's motion, so it may also stretch others.", "Stability away from Γ wasn't calculated.", "The remaining notes are on the crystal's structure and ground state.", "The gap in r²SCAN is typically 20 to 30% too narrow, by our tests."], "caution": "Some of these results are doubtful; see the notes after them.", "values": {"lines_allowed_by_symmetry": 12, "strongest_line_cm-1": 290, "strongest_line_percent_of_area": 20, "strongest_line_efficiency_1e-9_per_cm_per_sr": 15, "total_efficiency_1e-9_per_cm_per_sr": 72, "lines": [{"frequency_cm-1": 139, "symmetry": "E", "area_percent_of_strongest": 1, "kinetic_energy_and_motion": "Ca 57%, La 36%"}, {"frequency_cm-1": 178, "symmetry": "E", "area_percent_of_strongest": 14, "kinetic_energy_and_motion": "O 61%, Ca 21%"}, {"frequency_cm-1": 248, "symmetry": "A1", "area_percent_of_strongest": 62, "kinetic_energy_and_motion": "O 37%, Al 33%, La 27%"}, {"frequency_cm-1": 273, "symmetry": "A1", "area_percent_of_strongest": 13, "kinetic_energy_and_motion": "O 48%, Ca 41%"}, {"frequency_cm-1": 290, "symmetry": "E", "area_percent_of_strongest": 100, "kinetic_energy_and_motion": "O 96%"}, {"frequency_cm-1": 295, "symmetry": "E", "area_percent_of_strongest": 38, "kinetic_energy_and_motion": "O 83%"}, {"frequency_cm-1": 296, "symmetry": "A1", "area_percent_of_strongest": 92, "kinetic_energy_and_motion": "Ca 41%, O 26%, La 19%"}, {"frequency_cm-1": 332, "symmetry": "B1", "area_percent_of_strongest": 39, "kinetic_energy_and_motion": "O 100%"}, {"frequency_cm-1": 450, "symmetry": "E", "area_percent_of_strongest": 10, "kinetic_energy_and_motion": "Al 52%, O 47%"}, {"frequency_cm-1": 530, "symmetry": "A1", "area_percent_of_strongest": 72, "kinetic_energy_and_motion": "O 67%, Al 33%"}, {"frequency_cm-1": 614, "symmetry": "A1", "area_percent_of_strongest": 44, "kinetic_energy_and_motion": "O 99%"}, {"frequency_cm-1": 721, "symmetry": "E", "area_percent_of_strongest": 2, "kinetic_energy_and_motion": "O 84%, Al 16%; stretches Al–O"}], "optical_modes_by_where_symmetry_allows_them": {"Raman": "B1", "Raman and infrared": "5A1 + 6E"}, "mean_electronic_permittivity": 3.98}, "structure": {"cell": {"a": 3.701, "c": 12.346}, "sites": [["Ca", "2a", 0, 0, 0], ["La", "2a", 0, 0, 0.2844], ["Al", "2a", 0, 0, 0.6285], ["O", "2a", 0, 0, 0.4765], ["O", "2a", 0, 0, 0.8103], ["O", "4b", 0, 0.5, 0.1407]], "relaxed_in": "r²SCAN", "starting_structure": "a calculated one, made by putting other elements into a structure from the Materials Project or the Crystallography Open Database and relaxing it with the learned potential PET-OMat"}, "ground_state": {"method": "r²SCAN", "program": "dft", "energy_above_hull_meV_per_atom": 29, "magnetic_order": "none"}, "notes_on_the_results": {"notes": ["The line at 296 cm⁻¹ is 92% as strong as the strongest, so a small error could make them change places.", "For the three strongest lines, the sites with at least 15% of the kinetic energy are: O2 (74%) and O1 (15%) in the E line at 290 cm⁻¹; Ca (41%), O2 (23%) and La (19%) in the A1 line at 296 cm⁻¹; Al (33%), O2 (31%) and O3 (23%) in the A1 line at 530 cm⁻¹. An element's sites are numbered in the structure's order.", "Polar modes are given at their transverse frequencies, with only the Raman area that is scattered within about 15 cm⁻¹ of those. Their longitudinal and oblique waves scatter at other frequencies, up to 778 cm⁻¹, and are left out of the lines, the total and the shares."]}, "run_times": {"this_property": ["r²SCAN DFPT Γ-point phonons, permittivity and Born charges with their ground state (7 atoms, 100 k-points, further k-points of its own for the field's response): 18 s on 4 vCPUs (AMD EPYC 9R45).", "r²SCAN DFPT Raman tensors and χ⁽²⁾ with their ground state (7 atoms, 5×5×5 k-mesh, further k-points of its own for the field's response): 10 s on 16 vCPUs (AMD EPYC).", "Together these used 3.9 vCPU-minutes."]}}